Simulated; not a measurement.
{"formula": "BaSrAs2", "space_group": "P-62m", "property": "piezoelectric response", "method": {"name": "r²SCAN+rVV10, from the Berry phases and stresses of strained cells, the Born charges and the vibrations at Γ, at 0 K, with the response to a field in r²SCAN", "program": "dft", "known_error": "In our tests of r²SCAN on three crystals like wurtzite, d₃₃ was 2 to 20% from the measured one, and a soft crystal's coefficients, or those whose electrons' and atoms' parts largely cancel, can be much further off."}, "notes": ["The coefficients are the independent ones of one domain, in Voigt's notation, with x along a and y in the plane of a and b. e is for a held strain, and d for a free crystal. Both change sign in the inverted crystal."], "caution": "The crystal's structure or ground state is in some doubt; see the notes after the results.", "structure": {"cell": {"a": 8.555, "c": 6.297}, "sites": [["Ba", "3f", 0.3098, 0, 0], ["Sr", "3g", 0.6481, 0, 0.5], ["As", "2e", 0, 0, 0.3056], ["As", "4h", "1/3", "2/3", 0.2092]], "relaxed_in": "r²SCAN+rVV10", "starting_structure": "a calculated one from the Open Quantum Materials Database"}, "values": {"largest_longitudinal_e_C_per_m2": 0.17, "largest_longitudinal_d_pC_per_N": 4.9, "largest_shear_d_pC_per_N": 9.8, "size_of_hydrostatic_d_pC_per_N": 0.0, "largest_longitudinal_g_mV_m_per_N": 53.3, "largest_thickness_coupling_k2_percent": 0.5, "largest_shear_thickness_coupling_k2_percent": 1.9, "largest_clamped_film_e31f_C_per_m2": 0.26, "largest_harvesting_figure_GPa": 0.74, "e_C_per_m2": {"e11": -0.17}, "d_pC_per_N": {"d11": -4.9}, "elastic_constants_GPa": {"C11": 68.9, "C12": 33.1, "C13": 25.0, "C33": 63.1, "C44": 22.1}}, "ground_state": {"method": "r²SCAN+rVV10", "program": "dft", "energy_above_hull_meV_per_atom": 41, "magnetic_order": "none"}, "notes_on_the_results": {"notes": ["The longitudinal e is largest in size along a, at −0.17 C/m². Of that, +0.02 comes from the electrons with the atoms held, and −0.19 from the atoms' shifts, to which the vibration at 152 cm⁻¹ (59% As and 40% Ba, by kinetic energy) gives −0.17.", "A plate's most nearly longitudinal thickness vibration has a coupling k² of up to 0.5%, with the plate's normal along a. Along it, the static permittivity with the cell held is 10.2, and the stiffness against stretching is 69 GPa. A shear thickness vibration's k² is up to 1.9%, with the normal along the lattice's [1 −1 0]. Its motion is along (x, y, z) = (0.50, 0.87, 0.00), with an e of 0.17 C/m² in size and a stiffness at zero field of 17.9 GPa. The static permittivity along that normal is 10.2.", "In a film that its substrate holds in the plane, the transverse coefficient e₃₁,f, which is the charge on its faces for a stretch in the plane, is up to 0.26 C/m² in size, with the film's normal along a. With that normal, e₃₁,f is +0.26 C/m² for a stretch along (x, y, z) = (0.00, 1.00, 0.00), against +0.06 for one across that. Of the +0.26, −0.03 comes from the electrons with the atoms held, and +0.29 from the atoms' shifts, to which the vibration at 152 cm⁻¹ (59% As and 40% Ba, by kinetic energy) gives +0.25. The harvesting figure e₃₁,f²/ε is up to 0.74 GPa, with the normal along a, where the film's relative permittivity is 10.2.", "In size, the largest longitudinal d is 4.9 pC/N, along a. The largest voltage coefficient g of a plate with electrodes on its faces, which is d over the free crystal's permittivity, both along its normal, is 53.3 mV m/N, along a. The largest shear coefficient of any cut is 9.8 pC/N in size, with the field along the lattice's [1 −1 0], and the shear in a plane that contains the field. The crystal isn't polar, so an equal pressure on all sides gives no polarisation.", "The remaining notes are on the crystal's structure and ground state.", "Another structure of this formula, one from OQMD in space group P-62m too but with its atoms arranged differently, lies 38 meV per atom below the crystal.", "In r²SCAN+rVV10, a gap as narrow as this crystal's is often half the real one, or less."]}, "run_times": {"this_property": ["r²SCAN+rVV10 finite-difference Γ-point phonons with their ground state (12 atoms, 150 k-points): 6.1 min on 16 vCPUs (Intel Xeon).", "r²SCAN DFPT permittivity and Born charges with their ground state (12 atoms, 150 k-points, further k-points of its own for the field's response): 77 s on 16 vCPUs (AMD EPYC).", "r²SCAN+rVV10 single point with Berry-phase polarisation, 3 runs (12 atoms, 252 k-points): 61 to 63 s each on 4 vCPUs (Intel Xeon), summing to 3.1 min.", "r²SCAN+rVV10 single point with Berry-phase polarisation, 2 runs (12 atoms, 252 k-points): 19 to 30 s each on 16 vCPUs.", "Together these used 2.4 vCPU-hours."]}}